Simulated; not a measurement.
{"formula": "CoSn3Te", "space_group": "P2_1", "property": "plasma frequency and Fermi velocity", "method": {"name": "r²SCAN+rVV10", "program": "The DFT code and BoltzTraP2 26.3.1", "known_error": "In our tests on 28 metals, its plasma frequencies missed the measured ones by 13% in the median and were mostly too high, most of all in the magnets Fe and FeSn, at 1.7 and 2.6 times the measured."}, "notes": ["BoltzTraP2 interpolated the bands from 1780 irreducible k-points. The sums over the Fermi surface are at 300 K, without spin–orbit coupling. The plasma frequency is Drude's, unscreened. All electrons are taken to have one mean free path λ, which isn't calculated. Correlations that make electrons heavier are left out.", "These are the figures of the magnetic order that is given, and can change much with that order.", "The remaining notes are on the crystal's structure and ground state.", "r²SCAN puts the magnetic metals Cr, Fe and Co too low in energy beside many of their compounds, so this crystal's energy above the hull may be too high."], "caution": "The crystal's structure or ground state is in some doubt; see the notes after the results.", "structure": {"cell": {"a": 6.209, "b": 5.768, "c": 7.068, "beta": 106}, "sites": [["Co", "2a", 0.0122, 0, 0.2547], ["Sn", "2a", 0.1618, 0.6897, 0.5038], ["Sn", "2a", 0.1762, 0.7849, 0.0153], ["Sn", "2a", 0.3295, 0.2745, 0.8969], ["Te", "2a", 0.3382, 0.2796, 0.3246]], "relaxed_in": "r²SCAN+rVV10", "starting_structure": "a calculated one from the Alexandria database"}, "values": {"plasma_frequency_eV": 2.34, "rms_fermi_velocity_1e5_m_per_s": 3.41, "resistivity_times_mean_free_path_1e-16_ohm_m2": 37.6, "lowest_plasma_frequency_eV": 1.1, "highest_plasma_frequency_eV": 3.42, "resistivity_times_mean_free_path_along_best_axis_1e-16_ohm_m2": 20.6, "resistivity_times_mean_free_path_along_worst_axis_1e-16_ohm_m2": 96.3, "spin_polarisation_of_current_percent": 8}, "ground_state": {"method": "r²SCAN+rVV10", "program": "dft", "energy_above_hull_meV_per_atom": 94, "magnetic_order": "ferromagnetic", "kind_of_order_is_decided_in_this_method": false}, "notes_on_the_results": {"notes": ["The plasma frequency is 3.42 eV along b, 1.87 at 3° from a and 1.10 at 3° from the normal to the ab plane, with a root mean square of 2.34.", "The resistivity times λ is 20.6 × 10⁻¹⁶ Ω m² along b, 47.8 at 6° from a and 96.3 at 6° from the normal to the ab plane, with a harmonic mean of 37.6.", "The mean plasma frequency is 1.72 eV for the majority spin and 1.59 eV for the minority spin, which add in squares. In these sums the two spins have 0.25 and 0.19 states per eV and atom, with root-mean-square velocities of 3.35 and 3.49 × 10⁵ m/s. With one relaxation time, the current's spin polarisation is 8%, in favour of the majority spin.", "The remaining notes are on the crystal's structure and ground state.", "The magnetic order is undecided, since the lowest states are too close to rank with confidence. DFT often gives a metal weak moments that the real one lacks, so this one's may not be real."]}, "run_times": {"this_property": ["r²SCAN+rVV10 single point with band energies, 8 runs (10 atoms, 360 k-points, spin-polarised): from 67 s (bands at 96 k-points) to 2.2 min (bands at 890 k-points) on 16 vCPUs (AMD EPYC), summing to 14 min.", "BoltzTraP2, band interpolation and Boltzmann transport, 4 runs (10 atoms, 10 bands): from 3 s (96 irreducible k-points) to 12 s (1,780 irreducible k-points) on 4 vCPUs (AMD EPYC), summing to 22 s.", "Together these used 3.7 vCPU-hours."]}}